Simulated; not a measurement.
{"defect": "interstitial O", "place": "0.0 Å into the Si₀.₇₅Ge₀.₂₅ from interface 1, the upper (001) face of Si₀.₇₅Ge₀.₂₅ under SiO₂", "stack": "HfO₂/SiO₂ on Si₀.₇₅Ge₀.₂₅(001)", "series": ["interstitial O beside site 99 in a stack of HfO₂/SiO₂ on Si(001), and in stacks of the same bonding, by the channel's share of Ge"], "model": "The clean cell has 289 atoms and is 10.9 × 10.9 Å in the plane. It repeats 16 Å of Si₀.₇₅Ge₀.₂₅, 6 Å of amorphous SiO₂, 10 Å of amorphous HfO₂ and 6 Å of amorphous SiO₂, with no vacuum. The cell is a periodic stack of 16 Å of Si₀.₇₅Ge₀.₂₅(001), at Si's r²SCAN lattice in the plane, and 10 Å of amorphous HfO₂, of about 9.5 g/cm³, with 6 Å of amorphous SiO₂ between them on each side. The alloy is ordered, and its outermost plane on each face is all Si. The channel's two faces have 24 Si–O and 4 Si–H bonds, and 2 Si–Si between their own atoms. The film has just enough oxygen to close every shell. The learned potentials NEP89 and PET-MAD melted the film and cooled it over about 160 ps, with restraints that kept the faces' chosen bonds, the layers and a small dipole, and kept it from crystallising. It was chosen from several such quenches for a clean gap and a weak field in the channel, in r²SCAN, as HfO₂/SiO₂ on Si(001), whose elements were then changed. r²SCAN made and undid 12 defects in it, to let it settle, and relaxed its atoms and its period. A real interface has many local structures, and this is only one model.", "method": "Plane-wave PAW DFT in our DFT code, with waves that fade out about a cutoff of 510 eV and end at 561, the one k-point (¼, ¼, ¼) and 0.01 eV of Gaussian smearing. The meta-GGA r²SCAN and the screened hybrid HSE06 each relaxed all the atoms, at a fixed lattice. The learned potential PET-MAD, which knows no charge, relaxed 110 starts near this site and proposed 12 forms. Rough neutral single points, and then the relaxed states' orbitals, suggested which charges could be stable with the Fermi level between about -1.6 and 2.5 eV on HSE06's scale below. No charge past ±4 was tried, nor past ±2 in a cell that differs from the clean one only by an O atom or an added H. r²SCAN relaxed the likeliest forms, and some that were built by rule, with the charge +1, 0, −1 or −2. In each charge that it held, it also relaxed any new form among the lowest two that another learned potential found from those forms and 32 or more distortions. That search had two rounds, whose starts and forms are counted together, repeats included. The second had more and other distortions, and handed up to twice as many forms to r²SCAN. HSE06 relaxed the lowest of them and further starts, with the charge +1, 0, −1 or −2. Each charge's lowest state was then solved again, in every functional, with a free spin and a search for lower electronic states. A charge counts only if it stays at the defect. Its periodic images are removed by this study's own solution of Komsa and Pasquarello's model, with a Gaussian charge and a fitted dipole between layers of calculated permittivity, lined up at the far atoms. As a check, HSE06 relaxed each state again in a cell of twice the area, without that search. A layer's band edges are calculated apart, in the same functional on a k-mesh, and lined up by the potential at its inner atoms. They are the bulk material's, and lack a thin layer's confinement, though a monolayer's are those of the lone sheet. A crystal's have r²SCAN's shift from spin–orbit coupling, which nothing else has, and a glass's lie in the tails of its bands. No energy has vibrations or temperature.", "known_errors": "Against 10 measured levels of dangling bonds at Si and SiC under SiO₂, HSE06 was 0.58 eV off on average (28% of the gap). That failed our check, as it did no better between like cases than predicting no change. On Si its +1/0 levels were on average 0.31 eV too low (28%), and its 0/−1 levels 0.13 eV too high (12%). On SiC those of a C adatom over a second-layer C, which may not be the measured centre, were 2.01 eV too high (62%). Against 46 measured levels of main-group defects in bulk crystals, placed in the middle of such stacks' channels, HSE06 gave a value for 43, and was 0.13 eV off on average (7% of the gap). That missed our marks, but beat predicting no change between like cases. Against 24 measured levels of transition metals placed likewise, HSE06 was 0.18 eV off on average (13% of the gap). That passed our check. Against 9 measured levels in insulators, which are less surely assigned, HSE06 gave a value for 7, and was 0.54 eV off on average (8% of the insulator's calculated gap), mostly too low. That missed our marks, but beat predicting no change between like cases. Against 36 measured valence offsets at insulators, HSE06 was 0.73 eV off on average (36% of their size), mostly too low. That missed our marks, but beat predicting no change between like cases. HSE06's isotropic hyperfine couplings were a median of 22% from 9 measured ones. That missed our marks, but beat predicting no change between like cases. This stack's HSE06 barrier for holes from amorphous HfO₂ into amorphous SiO₂, as a mean over its interfaces, is 0.54 eV (53%) under the median of 2 laboratories' measurements. A 4×4 k-mesh moved r²SCAN's formation energies of seven defects by up to 0.03 eV (about 1%) in a stack on Si that is 12 Å wide, and a Si vacancy's by 0.18 eV (about 5%) in one of 11 Å. The search for forms had one round unless the method says two, and it can miss a lower one, above all in a glass. After one round, a harder search put some charge over 0.1 eV lower in r²SCAN in 18 of 70 random defects, by 0.55 eV on average (19% of those formation energies) and up to 1.3. After two, a third round did so in 8 of 50 others, by 0.47 eV on average (23% of those formation energies) and up to 1.0. A state with fewer than two unpaired electrons had our DFT code's light search for lower electronic states, and its standard one lowered none of 180 such states. In 139 defects, VASP's r²SCAN levels on the same structures differed by 0.02 eV on average (0.8% of the first layer's HSE06 gap).", "notes": ["In HSE06's charge −1 and −2 the defect's rebonding has left Ge87 short of a bond, about 5 Å away and 1.7 Å into the Si₀.₇₅Ge₀.₂₅ from interface 1, the upper (001) face of Si₀.₇₅Ge₀.₂₅ under SiO₂. In charge −1 an unpaired electron is centred there. A carrier on such an atom counts as staying at the defect, but the place given and the model of the images don't follow it there. ", "In HSE06's charge 0 the added atom has pushed one of the stack's own over 2 Å away. The place given is the added atom's, and the trap may lie several Å from it.", "A cell of twice the area moves HSE06's energy of charge 0 by +0.18 eV and −1 by +0.21 eV, so the values aren't converged to better than that.", "At a level outside the gap of Si₀.₇₅Ge₀.₂₅, one of the two charges would in time give its carrier to those bands. It stays at the defect here, since this thin cell's gap is wider or its own atoms hold it."], "conventions": "Edges, levels and orbitals count from each functional's own valence edge of Si₀.₇₅Ge₀.₂₅, where that layer comes nearest to the defect. A formation energy has the Fermi level there, and exchanges atoms with O₂ molecules. Atoms keep their numbers in the clean stack. The near atoms' places count from the defect's centre, with z across the layers. Each is at its periodic image nearest that, so a bond may cross the cell's edge. An IAO charge is an atom's charge in our DFT code's intrinsic atomic orbitals. A distortion includes any shift of whole layers against each other, which so small a cell can exaggerate.", "band_edges_eV": {"HSE06": {"Si₀.₇₅Ge₀.₂₅": {"valence": 0.0, "conduction": 0.91}, "amorphous SiO₂": {"valence": -4.21, "conduction": 3.26}, "amorphous HfO₂": {"valence": -3.45, "conduction": 2.1}}, "HISS": {"Si₀.₇₅Ge₀.₂₅": {"valence": 0.0, "conduction": 1.17}, "amorphous SiO₂": {"valence": -4.73, "conduction": 3.81}, "amorphous HfO₂": {"valence": -3.9, "conduction": 2.45}}, "TASK": {"Si₀.₇₅Ge₀.₂₅": {"valence": 0.0, "conduction": 0.84}, "amorphous SiO₂": {"valence": -3.99, "conduction": 4.51}, "amorphous HfO₂": {"valence": -3.18, "conduction": 2.13}}, "r²SCAN": {"Si₀.₇₅Ge₀.₂₅": {"valence": 0.0, "conduction": 0.57}, "amorphous SiO₂": {"valence": -3.6, "conduction": 2.76}, "amorphous HfO₂": {"valence": -2.92, "conduction": 1.53}}, "G₀W₀ from HSE06, in the bulk crystal, on HSE06's scale, with no like correction to the defect's levels": {"known_error": "G₀W₀'s edges aren't shown to be better than the hybrids'. It has no vertex terms or vibrations, its gap of Si is 1.41 eV, or 26% over the 1.12 measured at room temperature, and a start from r²SCAN made seven crystals' gaps 6 to 15% narrower.", "Si₀.₇₅Ge₀.₂₅": {"valence": -0.55, "conduction": 0.63}}}, "lowest held charges as the Fermi level rises through the gap of Si₀.₇₅Ge₀.₂₅": {"HSE06": ["0"], "HISS": ["0"], "TASK": ["0"], "r²SCAN": ["0"]}, "charge_transition_levels": [{"charges": "0/−1", "eV": {"HSE06": 3.01, "HISS": 3.43, "TASK": 3.34, "r²SCAN": 2.63}, "against Si₀.₇₅Ge₀.₂₅": {"over the conduction edge": ["HSE06", "HISS", "TASK", "r²SCAN"]}, "in_HSE06": {"both_charges_can_be_the_lowest": false, "mass_weighted_distortion_angstrom_root_u": 14.7, "note": "The two charges differ in their bonds, so the distortion and any relaxation energy include that rebonding, which may have a barrier.", "from the edges of Si₀.₇₅Ge₀.₂₅, eV": {"over_valence": 3.01, "under_conduction": -2.1}, "from the edges of amorphous SiO₂, eV": {"over_valence": 7.23, "under_conduction": 0.24}, "from the edges of amorphous HfO₂, eV": {"over_valence": 6.47, "under_conduction": -0.91}, "at the fixed atoms of charge −1": {"vertical_level_eV": 0.44, "relaxation_energy_eV": 2.57}, "eV in a cell of twice the area": 3.04}}, {"charges": "0/−2", "eV": {"HSE06": 2.01, "HISS": 2.37, "TASK": 2.09, "r²SCAN": 1.7}, "against Si₀.₇₅Ge₀.₂₅": {"over the conduction edge": ["HSE06", "HISS", "TASK", "r²SCAN"]}, "in_HSE06": {"both_charges_can_be_the_lowest": true, "mass_weighted_distortion_angstrom_root_u": 18.5, "note": "The two charges differ in their bonds, so the distortion and any relaxation energy include that rebonding, which may have a barrier.", "from the edges of Si₀.₇₅Ge₀.₂₅, eV": {"over_valence": 2.01, "under_conduction": -1.1}, "from the edges of amorphous SiO₂, eV": {"over_valence": 6.23, "under_conduction": 1.24}, "from the edges of amorphous HfO₂, eV": {"over_valence": 5.47, "under_conduction": 0.09}, "eV in a cell of twice the area": 1.93}}, {"charges": "−1/−2", "eV": {"HSE06": 1.01, "TASK": 0.84, "r²SCAN": 0.77}, "against Si₀.₇₅Ge₀.₂₅": {"over the conduction edge": ["HSE06", "HISS", "TASK", "r²SCAN"]}, "in_HSE06": {"both_charges_can_be_the_lowest": false, "mass_weighted_distortion_angstrom_root_u": 10.5, "note": "The two charges differ in their bonds, so the distortion and any relaxation energy include that rebonding, which may have a barrier.", "from the edges of Si₀.₇₅Ge₀.₂₅, eV": {"over_valence": 1.01, "under_conduction": -0.1}, "from the edges of amorphous SiO₂, eV": {"over_valence": 5.23, "under_conduction": 2.24}, "from the edges of amorphous HfO₂, eV": {"over_valence": 4.47, "under_conduction": 1.09}, "eV in a cell of twice the area": 0.83}}], "U = E(q+1) + E(q−1) − 2E(q), in eV, by q": {"−1": {"HSE06": -2.0, "HISS": -2.12, "TASK": -2.5, "r²SCAN": -1.86}}, "charge_states": [{"charge": "0", "formation_energy_eV": {"HSE06": -3.87, "HISS": -4.17, "r²SCAN": -4.03}, "in_HSE06": {"net_spin_moment_mu_B": 0, "atoms": [{"atom": "O290", "bonds_angstrom": {"Si96": 1.617, "Si95": 1.634}, "bond_angles_degrees": [159.3], "iao_charge": -0.91}, {"atom": "Si88", "bonds_angstrom": {"O99": 1.645, "Si91": 2.303, "Si75": 2.318, "Ge80": 2.395}, "bond_angles_degrees": [100.9, 101.9, 103.8, 112.3, 117.1, 121.3], "iao_charge": 0.52, "iao_charge_in_the_clean_stack": -0.14}, {"atom": "Si96", "bonds_angstrom": {"O99": 1.61, "O290": 1.617, "O107": 1.633, "Ge87": 2.418}, "bond_angles_degrees": [97.6, 103.2, 104.9, 106.1, 111.7, 132.7], "iao_charge": 1.48, "iao_charge_in_the_clean_stack": 1.1}, {"atom": "Si95", "bonds_angstrom": {"O106": 1.63, "O290": 1.634, "Si84": 2.349, "Si85": 2.391}, "bond_angles_degrees": [100.1, 104.2, 105.9, 111.7, 112.3, 122.1], "iao_charge": 1.07, "iao_charge_in_the_clean_stack": 1.07}, {"atom": "O99", "bonds_angstrom": {"Si96": 1.61, "Si88": 1.645}, "bond_angles_degrees": [137.6], "iao_charge": -0.92, "iao_charge_in_the_clean_stack": -0.9}], "new_bonds_angstrom": {"Si88–O99": 1.65, "Si95–O290": 1.63, "Si96–O290": 1.62}, "broken_bonds_angstrom": {"Si88–Si96": 3.04, "Si95–O99": 4.12}, "largest_move_of_a_host_atom_angstrom": {"within 5 Å": 2.73, "beyond": 0.2}, "included_correction_for_periodic_images_eV": 0.0, "near_atoms_angstrom": {"O290": [0.0, 0.0, 0.0], "Si96": [0.95, 1.31, 0.04], "Si95": [-1.25, -0.97, -0.4], "O106": [-1.95, -1.33, 1.03], "O107": [1.48, 1.44, 1.58], "O99": [2.28, 1.11, -0.84], "Si85": [-0.11, -2.62, -1.7], "Ge87": [-0.19, 2.85, -1.45], "Si84": [-2.88, 0.18, -1.64], "Si88": [2.85, 0.03, -1.95], "Ge80": [1.24, -1.25, -3.17], "Si160": [-1.81, -2.09, 2.44], "Ge79": [-1.44, 1.46, -3.08], "Si175": [2.57, 0.82, 2.61], "O129": [2.86, -0.75, 2.33], "O97": [2.71, -2.64, -0.08], "O169": [-1.18, -1.17, 3.62], "Si91": [3.86, -1.59, -0.66], "Si75": [4.1, 1.43, -3.32]}}, "change of HSE06's formation energy in a cell of twice the area, eV": 0.18, "higher_forms_without_the_electronic_search": {"r²SCAN": [{"eV_higher": 0.27, "net_spin_moment_mu_B": 0, "new_bonds_angstrom": {"Ge87–O99": 1.81, "Si95–O290": 1.63, "Si96–O290": 1.63}, "broken_bonds_angstrom": {"Ge87–Si96": 3.04, "Si95–O99": 4.11}}, {"eV_higher": 0.98, "net_spin_moment_mu_B": 0, "new_bonds_angstrom": {"Si85–O106": 1.64, "Si88–O99": 1.64, "Si95–Si160": 2.4, "Si95–O290": 1.64, "Si96–O290": 1.62}, "broken_bonds_angstrom": {"Si85–Si95": 3.17, "Si88–Si96": 3.16, "Si95–O99": 4.09, "O106–Si160": 3.13}}, {"eV_higher": 2.22, "net_spin_moment_mu_B": 0, "new_bonds_angstrom": {"Si91–O290": 1.71, "Si96–O290": 1.63}, "broken_bonds_angstrom": {"Ge87–Si96": 3.42}}]}}, {"charge": "−1", "formation_energy_eV": {"HSE06": -0.85, "HISS": -0.74, "r²SCAN": -1.4}, "in_HSE06": {"net_spin_moment_mu_B": 1, "atoms": [{"atom": "O290", "bonds_angstrom": {"Si96": 1.629, "Si91": 1.745}, "bond_angles_degrees": [111.7], "iao_charge": -0.96}, {"atom": "Ge87", "bonds_angstrom": {"Si78": 2.405, "Si93": 2.428, "Ge79": 2.434}, "bond_angles_degrees": [91.9, 102.3, 121.1], "iao_charge": -0.11, "iao_charge_in_the_clean_stack": -0.13}, {"atom": "Si96", "bonds_angstrom": {"O290": 1.629, "O99": 1.631, "O107": 1.643, "Si88": 2.352}, "bond_angles_degrees": [84.9, 104.9, 105.4, 109.9, 119.3, 125.2], "iao_charge": 1.41, "iao_charge_in_the_clean_stack": 1.1}], "new_bonds_angstrom": {"Si91–O290": 1.74, "Si96–O290": 1.63}, "broken_bonds_angstrom": {"Ge87–Si96": 3.33}, "largest_move_of_a_host_atom_angstrom": {"within 5 Å": 0.79, "beyond": 0.19}, "hirshfeld_spins": {"Ge87": 0.34, "Ge81": 0.08, "Si93": 0.07, "Si88": 0.06}, "hyperfine_couplings_MHz": [{"atom": "Ge87", "isotope": "Ge-73", "isotropic": -147.7, "principal_values": [-183.0, -131.3, -128.8]}, {"atom": "Si78", "isotope": "Si-29", "isotropic": -29.7, "principal_values": [-41.5, -24.7, -22.8]}, {"atom": "Si91", "isotope": "Si-29", "isotropic": -23.0, "principal_values": [-34.1, -18.2, -16.7]}, {"atom": "Si93", "isotope": "Si-29", "isotropic": -10.4, "principal_values": [-32.2, -0.1, 1.1]}], "localised_orbitals": [{"eV": 0.55, "spin": "up", "filling": 1.0, "share_on_the_near_atoms": 0.5, "largest_shares": {"Ge87": 0.17, "Ge81": 0.12, "Si88": 0.07, "Si91": 0.06}}, {"eV": 1.31, "spin": "down", "filling": 0.0, "share_on_the_near_atoms": 0.56, "largest_shares": {"Ge87": 0.25, "Ge81": 0.07, "Si93": 0.07, "Si78": 0.06}}], "included_correction_for_periodic_images_eV": -0.05, "near_atoms_angstrom": {"O99": [-0.29, 0.34, -0.02], "Si96": [1.34, 0.38, 0.09], "Si95": [-1.3, -0.9, -0.41], "O290": [1.78, -1.16, 0.34], "O106": [-1.92, -1.34, 1.03], "O107": [1.79, 1.19, 1.45], "Si85": [-0.09, -2.58, -1.66], "Si88": [2.63, 0.21, -1.87], "Ge87": [-0.13, 2.79, -1.67], "Si84": [-2.94, 0.17, -1.71], "Ge80": [1.2, -1.21, -3.18], "Si160": [-1.74, -2.09, 2.43], "Si91": [3.32, -1.52, -0.4], "Ge79": [-1.51, 1.46, -3.17], "Si175": [2.76, 0.78, 2.67], "O169": [-1.14, -1.16, 3.63], "O129": [3.14, -0.78, 2.67], "Si93": [-2.08, 3.71, -0.55], "O97": [2.96, -3.15, -0.25], "Si78": [1.16, 4.12, -3.21]}}, "change of HSE06's formation energy in a cell of twice the area, eV": 0.21, "higher_forms_without_the_electronic_search": {"HSE06": [{"eV_higher": 0.05, "net_spin_moment_mu_B": 1, "new_bonds_angstrom": {"Si94–O290": 1.78, "Si96–O290": 1.63}, "broken_bonds_angstrom": {"Ge87–Si96": 3.72}}]}}, {"charge": "−2", "formation_energy_eV": {"HSE06": 0.16, "HISS": 0.57, "r²SCAN": -0.63}, "in_HSE06": {"net_spin_moment_mu_B": 0, "atoms": [{"atom": "O290", "bonds_angstrom": {"Si96": 1.635, "Si94": 1.798}, "bond_angles_degrees": [137.3], "iao_charge": -0.94}, {"atom": "Ge87", "bonds_angstrom": {"Si78": 2.437, "Si93": 2.464, "Ge79": 2.486}, "bond_angles_degrees": [83.7, 98.6, 111.3], "iao_charge": -0.24, "iao_charge_in_the_clean_stack": -0.13}, {"atom": "Si96", "bonds_angstrom": {"O99": 1.633, "O290": 1.635, "O107": 1.647, "Si88": 2.348}, "bond_angles_degrees": [102.7, 102.8, 106.0, 111.6, 116.3, 116.6], "iao_charge": 1.41, "iao_charge_in_the_clean_stack": 1.1}], "new_bonds_angstrom": {"Si94–O290": 1.8, "Si96–O290": 1.64}, "broken_bonds_angstrom": {"Ge87–Si96": 3.44}, "largest_move_of_a_host_atom_angstrom": {"within 5 Å": 1.23, "beyond": 0.21}, "included_correction_for_periodic_images_eV": -0.27, "near_atoms_angstrom": {"O99": [-0.38, 0.28, -0.06], "Si96": [1.19, -0.07, 0.18], "Si95": [-1.42, -0.94, -0.46], "O290": [1.15, -1.67, 0.53], "O107": [1.66, 0.82, 1.49], "O106": [-1.92, -1.47, 1.02], "Si88": [2.58, 0.01, -1.7], "Ge87": [0.09, 2.72, -1.49], "Si85": [-0.21, -2.56, -1.75], "Si84": [-2.99, 0.25, -1.71], "Si94": [1.55, -3.21, -0.3], "Ge80": [1.17, -1.23, -3.2], "Si160": [-1.75, -2.1, 2.47], "Ge79": [-1.44, 1.56, -3.07], "Si175": [2.77, 0.63, 2.63], "O169": [-1.22, -1.07, 3.64], "Si93": [-2.0, 3.65, -0.58], "O129": [3.29, -0.89, 2.53], "O97": [3.17, -2.84, -0.12], "Si78": [1.13, 4.27, -3.06]}}, "change of HSE06's formation energy in a cell of twice the area, eV": 0.02, "higher_forms_without_the_electronic_search": {"r²SCAN": [{"eV_higher": 0.12, "net_spin_moment_mu_B": 0, "new_bonds_angstrom": {"Si91–O290": 1.76, "Si96–O290": 1.64}, "broken_bonds_angstrom": {"Ge87–Si96": 3.13}}, {"eV_higher": 0.77, "net_spin_moment_mu_B": 0, "new_bonds_angstrom": {"Si96–O290": 1.69, "Si175–O290": 1.71}, "broken_bonds_angstrom": {"Ge87–Si96": 2.88}}]}}], "to_add_to_HSE06's_formation_energies_eV": {"with O from amorphous SiO₂ that is in equilibrium with the element Si": 4.29, "with O from amorphous HfO₂ that is in equilibrium with the element Hf": 5.2}, "charges_tried_and_not_held": {"HSE06": {"+1": "a hole lay in the stack's own filled states, wholly or in part"}, "r²SCAN": {"+1": "a hole lay in the stack's own filled states, wholly or in part"}}, "agreement_of_the_functionals": {"formation_energies_of_one_sign": "2 of 3"}, "levels_in_a_second_code_eV": {"about": "Single points in VASP 6.6.1, at 600 eV in r²SCAN and 450 eV in HSE06, on the same structures, in the lowest of the spins tried and with no test of where the charge lies, with the same correction, and lined up with our DFT code's band edges by the middle of the clean cell's gap.", "r²SCAN": {"0/−1": 2.64, "0/−2": 1.72, "−1/−2": 0.8}}, "run_times": ["r²SCAN relaxation in our DFT code, 13 runs (289 to 290 atoms): 197 to 994 s each on 16 vCPUs (AMD EPYC, AMD EPYC 9755, Intel Xeon, Intel Xeon 6975P-C).", "search of the defect's forms with the learned potential PET-MAD, 2 runs (290 atoms): 823 to 920 s each on 16 vCPUs (AMD EPYC, Intel Xeon).", "r²SCAN single point with a search for lower states in our DFT code, 4 runs (289 to 290 atoms): 242 to 3,994 s each on 32 vCPUs (AMD EPYC, Intel Xeon).", "r²SCAN rough single points on the proposed forms in our DFT code, 4 runs (290 atoms): 56 to 384 s each on 16 vCPUs (Intel Xeon).", "r²SCAN relaxation in our DFT code, 6 runs (290 atoms): 244 to 1,332 s each on 32 vCPUs (AMD EPYC, Intel Xeon).", "relaxations with a learned potential, and not DFT, 4 runs (290 atoms): 8 to 14 s each on one shared H100.", "r²SCAN single point with a search for lower states in our DFT code (290 atoms): 20 s on one H100.", "HSE06 relaxation in our DFT code (289 atoms): 642 s on 32 vCPUs (AMD EPYC).", "HSE06 single point with a search for lower states in our DFT code (289 atoms): 87 s on one H200.", "HSE06 relaxation in our DFT code, 10 runs (290 to 579 atoms): 25 to 194 s each on one H100.", "HSE06 single point with a search for lower states in our DFT code, 5 runs (290 atoms): 73 to 250 s each on one H100.", "HISS single point with a search for lower states in our DFT code, 4 runs (289 to 290 atoms): 88 to 105 s each on one H100.", "TASK single point with a search for lower states in our DFT code, 3 runs (290 atoms): 21 s each on one H100.", "TASK single point with a search for lower states in our DFT code (289 atoms): 222 s on 32 vCPUs (AMD EPYC).", "r²SCAN relaxation in our DFT code (289 atoms): 16 s on one H100."]}